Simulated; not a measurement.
{"formula": "Ba3DyRhO6", "space_group": "R-3c", "property": "refractive index and optical absorption", "method": {"name": "r²SCAN by independent particles, moved to HSE06's gap, without excitons, local fields, phonons or spin–orbit coupling", "program": "our DFT code", "known_error": "We have no test with 4f electrons held in the core, and in our tests on 54 other crystals with direct gaps over 1.2 eV, it missed the refractive index measured below the gap by 3% on average."}, "notes": ["The 4f electrons of Dy are held in the core, so every transition from or to them is missing, and the real crystal can absorb light below these onsets.", "If this gap lies between the filled and the empty d levels of Rh, excitations within that shell can absorb light far below it.", "The onsets share the error of HSE06's gap. In our tests on 13 compounds of Ru, Rh or Os without moments, to which it gave under 2.3 eV, HSE06's gap was always wider than the measured one, by 0.35 eV on average.", "Coordinates of k are in the reciprocal axes of the conventional cell.", "The remaining notes are on the crystal's structure and ground state.", "Dy is calculated as trivalent, with its 4f electrons held in the core, so their moment and levels are left out. Its PAW file is pslibrary's, regenerated with an added f projector that was set by agreement with VASP.", "The gap in r²SCAN is usually too narrow, but the 4f levels that are left out, above all Pr's and Tb's, can really lie inside a wide gap, and make the real one narrower still."], "structure": {"cell": {"a": 10.298, "c": 11.547}, "sites": [["Ba", "18e", 0.3676, 0, 0.25], ["Dy", "6a", 0, 0, 0.25], ["Rh", "6b", 0, 0, 0], ["O", "36f", 0.0185, 0.1683, 0.3862]], "relaxed_in": "r²SCAN", "starting_structure": "a guess, made by putting other elements into another crystal's structure, and relaxing or resizing it with learned potentials"}, "values": {"refractive_index_at_long_wavelengths": 2.1, "electronic_permittivity": 4.41, "refractive_index_at_589_nm": 2.16, "refractive_index_at_589_nm_by_polarisation": {"across c": 2.12, "along c": 2.24}, "birefringence_at_long_wavelengths": 0.104, "birefringence_at_589_nm": 0.118, "abbe_number": 26, "onset_of_direct_absorption_at_1_per_μm_eV": 3.91, "onset_above_band_gap_eV": 0.07, "onset_of_direct_absorption_at_10_per_μm_eV": 4.13, "direct_absorption_at_589_nm_per_μm": 0, "efficiency_of_an_ideal_solar_cell_0.5_μm_thick_by_direct_absorption_percent": 0.1}, "ground_state": {"method": "r²SCAN", "program": "our DFT code", "energy_above_hull_meV_per_atom": 0, "magnetic_order_without_4f_moments": "none"}, "notes_on_the_results": {"notes": ["Every transition is moved up by 1.34 eV, which makes the least direct gap 3.91 eV, as in HSE06. The band gap in HSE06 is 3.84 eV, and without phonons nothing is absorbed between the two.", "The transition across r²SCAN's least direct gap, at a point near k = (0.19, 0.19, 0), is weak: its Kane energy 2|p|²/m is 0.06 eV, as a mean over polarisations (0.00 across c and 0.19 along c). The first transition at that point whose mean Kane energy is 1 eV or more lies 1.96 eV higher.", "The polarisations' onsets lie close together: their spread, from where one reaches 1 per μm to where all do, is 0.03 eV.", "Up to 11 eV, the mean ε₂, smoothed by 0.1 eV, has peaks of 1.2 at 4.2 eV, 6.0 at 5.9 eV and 6.9 at 7.0 eV."]}, "run_times": {"this_property": ["Our DFT code, HSE06 single point with band energies (22 atoms, 32 k-points, bands at 4 k-points): 3.8 min on 16 vCPUs (Intel Xeon).", "Our DFT code, r²SCAN single point with independent-particle optics (22 atoms, 54 k-points, 217 bands, k·p interpolation between the k-points): 2.1 min on 4 vCPUs (Intel Xeon).", "Our DFT code, r²SCAN single point with independent-particle optics (22 atoms, 54 k-points, 1 k-point for the optics, 87 empty bands): 53 s on 4 vCPUs (Intel Xeon).", "Together these used 73 vCPU-minutes."]}}